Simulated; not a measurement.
{"formula": "RbLiTcBr6", "space_group": "P-31c", "property": "refractive index and optical absorption", "method": {"name": "r²SCAN+rVV10 by independent particles, moved to HSE06's gap, without excitons, local fields, phonons or spin–orbit coupling", "program": "dft", "known_error": "We have no test on magnets, and in our tests on 54 other crystals with direct gaps over 1.2 eV, it missed the refractive index measured below the gap by 3% on average."}, "notes": ["In a magnet one shift for all transitions is crude, and those within an ion's own shell, which colour many such crystals, are missing.", "The onsets share the error of HSE06's gap. In our one test on a magnet of a 4d or 5d metal HSE06's gap was about 2 eV wider than the measured one, and in 44 magnetic insulators of 3d metals it missed by 0.7 eV on average.", "The remaining notes are on the crystal's structure and ground state.", "Without a U, the gap in r²SCAN+rVV10 of a compound with moments on an open d shell can be several times too narrow.", "r²SCAN+rVV10 can choose the wrong magnetic order, or give one to a crystal that really has none."], "caution": "Some of these results are doubtful; see the notes after them.", "structure": {"cell": {"a": 6.733, "c": 15.089}, "sites": [["Rb", "2b", 0, 0, 0], ["Li", "2c", "1/3", "2/3", 0.25], ["Tc", "2d", "2/3", "1/3", 0.25], ["Br", "12i", 0.0184, 0.3729, 0.6531]], "relaxed_in": "r²SCAN+rVV10", "starting_structure": "a calculated one from the Alexandria database"}, "values": {"refractive_index_at_long_wavelengths": 1.95, "electronic_permittivity": 3.8, "refractive_index_at_589_nm": 2.07, "refractive_index_at_589_nm_by_polarisation": {"across c": 2.09, "along c": 2.03}, "birefringence_at_long_wavelengths": 0.037, "birefringence_at_589_nm": 0.068, "abbe_number": 8.3, "onset_of_direct_absorption_at_1_per_μm_eV": 2.92, "onset_above_band_gap_eV": 0.06, "onset_of_direct_absorption_at_10_per_μm_eV": 3.08, "direct_absorption_at_589_nm_per_μm": 0, "efficiency_of_an_ideal_solar_cell_0.5_μm_thick_by_direct_absorption_percent": 5.5}, "ground_state": {"method": "r²SCAN+rVV10", "program": "dft", "energy_above_hull_meV_per_atom": 70, "magnetic_order": "antiferromagnetic"}, "notes_on_the_results": {"notes": ["Every transition is moved up by 0.95 eV, which makes the least direct gap 2.87 eV, as in HSE06. That is also its band gap.", "The transition across r²SCAN+rVV10's least direct gap is forbidden or nearly so: its Kane energy 2|p|²/m is under 0.01 eV. The first transition at that point whose mean Kane energy is 1 eV or more lies 1.10 eV higher.", "Some polarisation reaches 1 per μm at 2.91 eV, and at 3.02 eV all of them do, a spread of 0.11 eV. By axis, it is first reached at 2.92 eV across c and 3.01 eV along c.", "Up to 10 eV, the mean ε₂, smoothed by 0.1 eV, has 6 peaks, of which the lowest in energy and the most prominent are 1.9 at 3.2 eV, 4.2 at 3.9 eV, 3.5 at 4.6 eV and 3.6 at 5.9 eV.", "Sunlight (AM1.5G) offers 2.6 mA/cm² above the band gap of 2.87 eV, of which a film 500 nm thick on a mirror, with no reflection at its front, absorbs 2.3. With only the radiative loss of a perfect absorber with that gap, a film's efficiency would be 5.5%.", "The order of its spins splits polarisations that the given structure makes alike, so the spread of the onsets is unsure, and the birefringence may owe something to that order."]}, "run_times": {"this_property": ["HSE06 single point with band energies (36 atoms, 4 k-points, bands at 6 k-points, spin-polarised): 82 s on 32 vCPUs (Intel Xeon).", "r²SCAN+rVV10 single point with independent-particle optics (36 atoms, 54 k-points, 361 bands, k·p interpolation between the k-points, spin-polarised): 2.7 min on 16 vCPUs (AMD EPYC).", "r²SCAN+rVV10 single point with independent-particle optics (36 atoms, 54 k-points, 1 k-point for the optics, 90 empty bands, spin-polarised): 3.2 min on 16 vCPUs (Intel Xeon).", "Together these used 2.3 vCPU-hours."]}}